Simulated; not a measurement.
{"step": "CH3CH2I* → CH2CH2I* + H*", "covered_by": "acac*, 3 in the cell, or 1.9 a nm²", "abbreviations": {"acac": "acetylacetonate, C5H7O2"}, "face": "Rh(111)", "about": "Part of a network of reactions for the thermal atomic layer deposition of Rh on itself. The slab was cut from the crystal at rev-vdW-DF2's lattice (a = 3.811 Å), and is 6.6 Å thick, with its lowest 50% of atoms held. In rev-vdW-DF2's tests of this slab with Cl, CO and an adatom, a finer k-mesh than the energies' moved an energy of adsorption by up to 0.01 eV (0.6%), a wider cell (where the site was the same) by 0.04 eV (2.1%), and more held layers by 0.06 eV (3.0%), where the percentages are of those energies' mean size. The clean slab has no moment in rev-vdW-DF2, but r²SCAN+rVV10 has a magnetic state that is 3 meV an atom lower, which isn't used.", "method": "Plane-wave PAW DFT in our DFT code. rev-vdW-DF2 made the structures and vibrations, from starts that learned potentials proposed, and r²SCAN+rVV10, optB88-vdW and RPBE are single points on those structures. optB88-vdW is close kin to rev-vdW-DF2, so their agreement shows little. RPBE has no dispersion, so it binds large fragments too weakly, to the slab and to each other. A star marks what is adsorbed. Energies are electronic, with no zero-point energy unless they say so. PET-MAD ran with D3 dispersion. The slab is Rh100, with its lowest 50 atoms held, in a cell of 1.57 nm² by 25 Å, with a dipole correction. Its k-mesh is 2×2 shifted for structures and 3×3 for energies, which are extrapolated from a Gaussian smearing of 0.2 eV. Each energy had a search for lower electronic states. rev-vdW-DF2's also tested for a magnet, and the other methods have spin only where it found one. In a bond or a structure the slab's atoms are marked (s) and the layer's (l), and z is from the slab's highest atom under the layer alone. Atoms count as bonded within 1.22 times the sum of their covalent radii plus 0.1 Å, and hollows of different stacking aren't told apart. Wavenumbers are with the slab held still, so by the reduced mass the stretch of a bond to one of its atoms is too low, by up to about half where that atom is much the lighter. The layer is held still too, so the stretch of a heavy atom's bond to one of its light atoms can be several times too low. The layer's copies are spectators, and whatever the equation names is added to them. Every structure has that same count, which stay whole on the slab but are arranged anew, and its energy is taken against the layer alone, as its own search arranged it, which needn't be the lowest way. What is added can squeeze the spectators into the rest of a small cell, which can cost more than on a wide face at this coverage. Only a metal atom that is added, bare or in a complex, may bond to spectators, and not if one of its ligands is their like. Any other bond to one counts as another species, and so as another step. Whether such a layer would form, or last at a process's temperature, isn't tested here. Each reactant and product is at its lowest found, in a cell of its own with the whole layer.", "the_layer_alone_in_rev-vdW-DF2": {"copies_by_their_bonds": {"C to 1 Rh (×3); O to 1 Rh; O to 2 Rh": 3}}, "search": "The learned potential PET-MAD began 18 scans and 40 guesses with the bonds half made, tried tops in 64 further arrangements of the spectators, and refined the lowest. DFT tried 4 of its lowest paths, and a lower one may exist. Moves between sites, of the spectators too, are taken to be faster than the step.", "known_errors": ["Against 15 barriers of small molecules on Ru, Rh, Ir and NiAl, derived from measurements (three are those of functionals that match molecular beams, one of them RPBE), the mean absolute error was 0.41 eV (46% of the mean size) in rev-vdW-DF2, 0.50 (55%) in r²SCAN+rVV10, 0.35 (39%) in optB88-vdW and 0.16 (18%) in RPBE. On average rev-vdW-DF2 put the 7 from the gas 0.56 eV (77%) too low, the 5 splittings on the surface 0.29 eV (31%) too low and the 3 recombinations 0.28 eV (22%) too high. In rev-vdW-DF2, 29 differences between them of over 0.2 eV (0.87 on average) were 58% off, and 86% had the right sign. So rev-vdW-DF2 missed our pass mark (0.2 eV and 25%, with differences under 50% off and 85% right in sign). RPBE met it. Trends between faces are barely tested. No measured case had a halogen, a precursor or a large ligand, or was on Mo or a silicide.", "That check is of clean faces. Among spectators only two values were checked, water's binding among O on Ru and CO's barrier to burning among O on Rh (with 0.44 of a layer, against the measured 0.5), and the mean absolute error was 0.18 eV (20% of the mean size) in rev-vdW-DF2, 0.33 (37%) in r²SCAN+rVV10, 0.18 (21%) in optB88-vdW and 0.27 (30%) in RPBE. These are too few for a pass.", "A lower arrangement may exist. A fragment that is no step's reactant has seldom had such a start.", "Of 161 random states and tops on covered faces, a search twice as long from another seed found one lower by over 0.1 eV for 29 (18%), by 1.12 eV at most, and only a higher one for 25. It found one for 1 of the 2 that had none.", "In 14 random cases with no spin in the narrower cells, VASP's r²SCAN+rVV10 gave the saddles' heights over their two ends within 0.008 eV of this program's on average (1.0% of their mean size), and 0.04 eV at worst."], "outcome": "The top is a saddle that was converged on DFT's forces, with a negative curvature along its mode. DFT relaxations from its two sides gave the structures before and after it. Those could stop at 0.05 eV/Å, so either may be a shelf and no true minimum.", "top_above_the_reactants_eV": {"covered": {"rev-vdW-DF2": 0.9, "r²SCAN+rVV10": 0.89, "optB88-vdW": 1.07, "RPBE": 1.21, "range": "0.32 eV, 31% of their mean size (0.18 eV without RPBE)"}, "clean": {"rev-vdW-DF2": 0.19, "r²SCAN+rVV10": 0.21, "optB88-vdW": 0.2, "RPBE": 0.26}}, "top_above_the_free_molecule_eV": {"covered": {"rev-vdW-DF2": -0.24, "r²SCAN+rVV10": -0.45, "optB88-vdW": -0.16, "RPBE": 1.44, "range": "1.89 eV, 330% of their mean size (0.29 eV without RPBE)", "signs": "differ, but only by RPBE's"}, "clean": {"rev-vdW-DF2": -1.15, "r²SCAN+rVV10": -1.36, "optB88-vdW": -1.12, "RPBE": -0.06}}, "top_above_the_products_eV": {"covered": {"rev-vdW-DF2": 0.68, "r²SCAN+rVV10": 0.74, "optB88-vdW": 0.63, "RPBE": 0.64, "range": "0.11 eV, 16% of their mean size (0.11 eV without RPBE)"}}, "reaction_energy_eV": {"covered": {"rev-vdW-DF2": 0.22, "r²SCAN+rVV10": 0.15, "optB88-vdW": 0.45, "RPBE": 0.57, "range": "0.42 eV, 121% of their mean size (0.30 eV without RPBE)", "signs": "agree"}}, "rise_of_the_top_from_the_clean_face_eV": {"rev-vdW-DF2": 0.91, "r²SCAN+rVV10": 0.91, "optB88-vdW": 0.96, "RPBE": 1.49, "range": "0.58 eV, 54% of their mean size (0.05 eV without RPBE)", "signs": "agree"}, "rates": {"about": "By transition-state theory, at kT/h over the highest in free energy of the top and the two sides, with no tunnelling, diffusion or count of equivalent paths. Where two fragments meet, a constant is per site, and is to be multiplied by both coverages. The adsorbate's atoms vibrate harmonically on a rigid slab, with imaginary modes and those under 50 cm⁻¹ raised to that, which understates the entropy of what is loosely bound. They leave out the layer's own vibrations and the entropy of its arrangements.", "°C": [200, 300, 400], "forward": {"rev-vdW-DF2_zero_point_change_to_the_top_eV": -0.15, "rev-vdW-DF2_prefactor_over_the_top_at_300_°C_per_s": "7.3e+11", "log10_rate_constant_per_s": {"rev-vdW-DF2": [3.9, 5.3, 6.3], "r²SCAN+rVV10": [3.9, 5.4, 6.4], "optB88-vdW": [2.0, 3.8, 5.0], "RPBE": [0.5, 2.5, 3.9], "range": [3.4, 2.9, 2.5], "range_without_RPBE": [1.9, 1.6, 1.4]}}, "backward": {"rev-vdW-DF2_zero_point_change_to_the_top_eV": 0.0, "rev-vdW-DF2_prefactor_over_the_top_at_300_°C_per_s": "9.2e+12", "log10_rate_constant_per_s": {"rev-vdW-DF2": [5.6, 6.9, 7.8], "r²SCAN+rVV10": [5.0, 6.4, 7.4], "optB88-vdW": [6.2, 7.4, 8.3], "RPBE": [6.0, 7.3, 8.2], "range": [1.2, 1.0, 0.9], "range_without_RPBE": [1.2, 1.0, 0.9]}}, "from_the_gas": {"about": "Of an ideal gas that is trapped at every collision, and then either leaves or takes this step, on 15 sites a nm². It assumes a free way to where the path begins, which may be a ready hole in the layer, so the real chance may be orders of magnitude lower.", "collisions_per_site_and_s_at_10_Pa": [6500.0, 5900.0, 5400.0], "log10_chance_per_collision_if_the_way_in_is_free": {"rev-vdW-DF2": [-1.0, -1.5, -1.8], "r²SCAN+rVV10": [0.0, -0.1, -0.4], "optB88-vdW": [-1.8, -2.2, -2.4], "RPBE": [-18.8, -16.2, -14.4], "range": [18.8, 16.1, 14.0], "range_without_RPBE": [1.8, 2.1, 2.0]}}}, "in_rev-vdW-DF2": {"apart": {"CH3CH2I*": "I to 1 Rh", "CH2CH2I*": "C to 1 Rh; I to 3 Rh", "H*": "H to 3 Rh"}, "along_the_path": {"before": {"eV_against_the_top_on_the_structures_mesh": -0.78, "parting_C1–H4_Å": 1.1, "bonded": "I to 1 Rh"}, "top": {"eV_against_the_top_on_the_structures_mesh": 0.0, "parting_C1–H4_Å": 1.54, "bonded": "C to 1 Rh; H to 2 Rh; I to 1 Rh"}, "after": {"eV_against_the_top_on_the_structures_mesh": -0.38, "parting_C1–H4_Å": 2.3, "bonded": "C to 1 Rh; H to 3 Rh; I to 1 Rh"}}, "at_the_top": {"bonds_to_the_slab_Å": {"C1–Rh(s)": [2.27], "H4–Rh(s)": [1.67, 2.01], "I8–Rh(s)": [2.62]}, "own_bonds_Å": {"C1–H2": 1.1, "C1–H3": 1.1, "C1–C5": 1.49, "C5–H6": 1.1, "C5–H7": 1.09, "C5–I8": 2.23}, "bader_charge_e": 0.19, "bader_charges_e": {"C1": -0.12, "H2": 0.02, "H3": 0.11, "H4": 0.01, "C5": -0.12, "H6": 0.04, "H7": 0.07, "I8": 0.19}, "work_function_eV": {"the_layer_alone": 4.37, "with_it": 4.18}, "wavenumbers_cm-1": "889i 14 68 105 120 168 278 333 394 536 633 790 1001 1025 1061 1114 1219 1353 1399 1632 2963 2978 3020 3094", "to_the_nearest_spectators_Å": ["H7–H(l) 2.07", "I8–O(l) 3.14", "I8–H(l) 3.77"], "structure_Å": "C1 0.00 0.00 2.24; H2 1.00 -0.18 2.67; H3 -0.14 1.09 2.20; H4 0.52 -0.93 1.13; C5 -1.09 -0.62 3.04; H6 -0.86 -0.71 4.11; H7 -2.05 -0.12 2.88; I8 -1.58 -2.72 2.47; Rh(s) -0.27 0.00 -0.02; Rh(s) 1.09 -2.36 -0.17; Rh(s) -1.63 -2.35 -0.12; H(l) -4.06 0.25 2.54; O(l) -3.40 -5.21 1.89; H(l) -5.30 -2.11 2.47"}}, "notes": ["Some of the clean face's values are from a cell of another width.", "In RPBE the reactant lies above the free molecule at this structure, so barriers and rates from that state mean little there."], "doubts": ["The barrier to getting through the layer from the gas has no estimate here, and may be what limits this step.", "Some of these results are doubtful; see the notes after them."], "notes_on_the_results": {"doubts": ["In rev-vdW-DF2 2 of 4 starts of CH2CH2I* didn't stay as they were. The lowest of those became C2H4* + I*, 1.03 eV below the given state, which may be short-lived."]}, "run_times": ["a search for a fragment's layers with the learned potential PET-MAD (226 atoms): 5,466 s on 16 vCPUs (AMD EPYC).", "anneals by molecular dynamics, and relaxations with a learned potential, and not DFT (142 atoms): 129 s on one shared H100.", "relaxations with a learned potential, and not DFT (142 atoms): 2 s on one shared H100.", "rev-vdW-DF2 relaxation of a slab in our DFT code, 4 runs (142 atoms): 173 to 250 s each on 16 vCPUs (AMD EPYC).", "a run of our DFT code that needed more memory (142 atoms): 953 s on 16 vCPUs (AMD EPYC).", "rev-vdW-DF2 single point on a slab in our DFT code, with a search for lower electronic states (142 atoms): 484 s on 32 vCPUs (AMD EPYC).", "a search for a fragment's poses with the learned potential PET-MAD (108 atoms): 525 s on 16 vCPUs (Intel Xeon).", "a search for a step's saddles with the learned potential PET-MAD, 2 runs (108 to 150 atoms): 1,815 to 2,002 s each on 16 vCPUs (Intel Xeon).", "a search for a fragment's poses among spectators with the learned potential PET-MAD (150 atoms): 650 s on 16 vCPUs (Intel Xeon).", "rev-vdW-DF2 search for a saddle and its ends in our DFT code, with the learned potential PET-MAD choosing the steps (150 atoms): 5,436 s on 16 vCPUs (AMD EPYC).", "rev-vdW-DF2 single point on a slab in our DFT code, with a search for lower electronic states, 3 runs (142 to 150 atoms): 87 to 3,391 s each on 16 vCPUs (AMD EPYC, Intel Xeon).", "r²SCAN+rVV10 single point on a slab in our DFT code, with a search for lower electronic states, 2 runs (142 to 150 atoms): 345 to 516 s each on 16 vCPUs (AMD EPYC).", "optB88-vdW single point on a slab in our DFT code, with a search for lower electronic states, 2 runs (142 to 150 atoms): 153 to 191 s each on 16 vCPUs (AMD EPYC, Intel Xeon).", "RPBE single point on a slab in our DFT code, with a search for lower electronic states, 2 runs (142 to 150 atoms): 83 to 143 s each on 16 vCPUs (AMD EPYC).", "rev-vdW-DF2 force constants of an adsorbate by finite differences in our DFT code, 2 runs (150 atoms): 816 to 1,325 s each on 16 vCPUs (AMD EPYC, Intel Xeon)."]}